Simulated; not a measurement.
{"formula": "Rb2Pt3Te4", "space_group": "Fmmm", "property": "band gap", "method": {"name": "HSE06, without phonons or spin–orbit coupling, but for the values that name the coupling", "program": "dft", "known_error": "In our tests on nine compounds of Pd, Pt or Ir without moments, none an oxide, fluoride or chloride, HSE06 missed the measured gap by 0.3 eV on average, either way."}, "notes": ["HSE06's band edges were sought on its k-mesh, at points where the ground state's bands lie at or near their edges, and where its own levels pointed to a narrower gap. So a place that symmetry doesn't fix is usually taken from those bands, and is only rough.", "The change that spin–orbit coupling makes to the gap is from HSE06 made self-consistent with it.", "Coordinates of k are in the reciprocal axes of the conventional cell."], "values": {"band_gap_eV": 1.39, "gap_type": "indirect", "valence_top_at": "zone-boundary point k = (0, 1, 1)", "conduction_bottom_at": "near k = (0.45, 0, 1)", "least_direct_gap_eV": 1.63, "least_direct_gap_at": "zone-boundary point k = (0, 1, 1)", "band_gap_with_spin_orbit_eV": 1.34, "least_direct_gap_with_spin_orbit_eV": 1.6}, "structure": {"cell": {"a": 6.736, "b": 12.269, "c": 13.482}, "sites": [["Rb", "8i", 0, 0, 0.3667], ["Pt", "4a", 0, 0, 0], ["Pt", "8e", 0.25, 0.25, 0], ["Te", "16m", 0, 0.1626, 0.1267]], "relaxed_in": "r²SCAN+rVV10", "starting_structure": "a calculated one from the Alexandria database"}, "ground_state": {"method": "r²SCAN+rVV10", "program": "dft", "energy_above_hull_meV_per_atom": 32, "band_gap_eV": 0.85, "band_gap_with_spin_orbit_eV": 0.84, "magnetic_order": "none"}, "run_times": {"this_property": ["HSE06 single point with band energies, 2 runs (9 atoms): 7 s (3×3×3 k-mesh, bands at 2 k-points) and 13 s (4×4×4 k-mesh, bands at 5 k-points) on 16 vCPUs (AMD EPYC).", "HSE06+SOC single point with band energies (9 atoms, 3×3×3 k-mesh, bands at 2 k-points): 69 s on 32 vCPUs (Intel Xeon).", "Together these used 42 vCPU-minutes."]}}